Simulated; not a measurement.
{"step": "IrH(PF3)4* + H* → Ir(PF3)4* + H2*", "face": "Ir(111)", "about": "Part of a network of reactions for the thermal atomic layer deposition of Ir on itself. The slab was cut from the crystal at rev-vdW-DF2's lattice (a = 3.859 Å), and is 11.1 Å thick, with its lowest 67% of atoms held. In rev-vdW-DF2's tests of this slab with Cl, CO and an adatom, a finer k-mesh than the energies' moved an energy of adsorption by up to 0.02 eV (1.0%), a wider cell (where the site was the same) by 0.05 eV (2.3%), and more held layers by 0.06 eV (2.9%), where the percentages are of those energies' mean size.", "method": "Plane-wave PAW DFT in our DFT code. rev-vdW-DF2 made the structures and vibrations, from starts that learned potentials proposed, and r²SCAN+rVV10, optB88-vdW and RPBE are single points on those structures. optB88-vdW is close kin to rev-vdW-DF2, so their agreement shows little, and RPBE has no dispersion, so it binds large fragments too weakly. A star marks what is adsorbed. Each fragment is alone in its cell on a clean face, where a film that grows is crowded and rough. Energies are electronic, with no zero-point energy unless they say so. The slab is Ir150, with its lowest 100 atoms held, in a cell of 1.61 nm² by 32.5 Å, with a dipole correction. Its k-mesh is 2×2 shifted for structures and 3×3 shifted for energies, which are extrapolated from a Gaussian smearing of 0.2 eV. Each energy had a search for lower electronic states. rev-vdW-DF2's also tested for a magnet, and the other methods have spin only where it found one. Reactants and products are each at their lowest found, and apart, from runs that aren't among those timed here. For a metal complex that any cycle doses, a whole silane, H2, O2, O3 and N2O, that is only among the forms in which it lands from the gas.", "search": "The learned potential PET-MAD began 36 scans and 80 guesses with the bonds half made, and refined the lowest.", "known_errors": ["Against 9 binding energies of H, O and small molecules on Ru, Rh and Ir, derived from measurements, the mean absolute error was 0.33 eV (29% of the mean size) in rev-vdW-DF2, 0.49 (43%) in r²SCAN+rVV10, 0.33 (29%) in optB88-vdW and 0.29 (25%) in RPBE. In rev-vdW-DF2, all of them were too strong. RPBE's error is mostly that of NH₃ and two alkanes, which it binds too weakly or not at all. In rev-vdW-DF2, 7 differences between them of over 0.2 eV (0.61 on average) were 25% off, and 100% had the right sign. So rev-vdW-DF2 missed our pass mark (0.2 eV and 25%, with differences under 50% off and 85% right in sign). Trends between faces are barely tested. No measured case had a halogen, a precursor or a large ligand, or was on Mo or a compound.", "In all 26 whole reactions that were checked against tabulated enthalpies (of metal halides, carbonyls and RuO₄), all four methods put the way from the gaseous precursor to the film too far uphill, by a mean 1.6 to 1.9 eV a molecule (47% to 57% of the mean size). Their spread doesn't show this error, and how it's shared among the steps is unknown.", "A random 162 steps were searched again on PET-MAD alone, about three times as hard and from another seed. In rev-vdW-DF2 its top was over 0.1 eV lower (about 14% of a typical barrier) in 24, and that much higher in 11. Only 10 of the lower ones were converged saddles that lead to the products, and those were at most 0.5 eV lower.", "As a test of the program alone, VASP made r²SCAN+rVV10 single points on the same structures for 1099 steps of smaller fragments without spin. Its barriers differed from our DFT code's by a mean 0.004 eV (0.6% of their mean size), and by at most 0.03."], "outcome": "Its barrier is unknown, which doesn't show that the step is slow. The search with the potential found no path from these reactants to these products.", "reaction_energy_eV": {"rev-vdW-DF2": -0.14, "r²SCAN+rVV10": -0.71, "optB88-vdW": 0.06, "RPBE": 1.41, "range": "2.12 eV, 366% of their mean size (0.77 eV without RPBE)", "signs": "differ"}, "notes": ["IrH(PF3)4* is taken as it lands from the gas, with no full bond from its Ir to the slab. A form with one may be much lower, and may be the one in which it lands on another face.", "Whatever has over nine atoms other than H is in a wider cell than the rest. Each energy is taken against its own cell's clean slab."], "run_times": ["a search for a fragment's poses with the learned potential PET-MAD (168 atoms): 2,019 s on 16 vCPUs (AMD EPYC).", "a search for a step's saddles with the learned potential PET-MAD (169 atoms): 3,350 s on 16 vCPUs (AMD EPYC)."]}